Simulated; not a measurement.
{"material": "amorphous Hf₀.₆Zr₀.₄O₂ on 4H-SiC", "family": "amorphous insulators on GaN and silicon carbide", "design": {"channel": "4H-SiC", "host": "Hf", "guest": "Zr", "share": 0.4, "nitrogen": 0}, "what": "one cell of amorphous Hf₀.₆Zr₀.₄O₂", "formula": "Hf20Zr13O66", "method": "Quenched from the melt with the learned potential PET-MAD, which also gave the vibrations, and relaxed with its cell in r²SCAN (our DFT code). The gap with vibrations is from one snapshot, so its difference from the gap at rest is noisy. A gap is at Γ. It passes over one filled level for every 20 anions, and up to as many empty ones that are spread over fewer than ten atoms. The optical permittivity is from r²SCAN in VASP.", "check_against_measurements": {"summary": "Barriers for holes were compared with 18 photoemission values from three groups, mostly of simple oxides on GaN. A change of insulator within one group's values was 0.63 eV off, against 1.03 eV for predicting no change, but among the metal oxides alone it was hardly better than predicting no change. Barriers for electrons failed the same check (1.6 eV off, no better than no change), and oxynitrides, the interface's own dipole and the other properties are unchecked.", "properties": {"barrier for holes": {"bar": "missed, with an error in a change of 0.63 eV, where 0.5 was allowed and predicting no change gives 1.03", "least_change_taken_as_resolved": "0.65 eV"}}, "failed": {"barrier for electrons": "an error in a change of 1.63 eV, against a bar of 0.50 and 1.60 for predicting no change"}}, "known_limit": "Against 12 measured cases on GaN and SiC, ten of this method's conduction edges were within about 0.8 eV, as often high as low. MgO's was about 3 eV too low, and that of an oxide of Al and Ti 1.5 eV too high. So a change in the barrier for electrons between insulators was no better than predicting none.", "caveats": ["By our own rule, a cell is partly crystallised if its cations' strongest Bragg peak is over half a perfect crystal's. Glassy ones have 0.15 to 0.4 of it, and some lie between.", "The hybrid's gaps of these glasses can miss those of real films by about 2 eV either way. Silica's is 9.9 eV against a measured 8.9 (Afanas'ev and Stesmans, 2000), and MgO's barriers on GaN are 2.3 eV for holes and 0.1 for electrons, against a measured 1.2 and 2.8 (Supardan and colleagues, 2019)."], "quench_ps": 14.4, "partly_crystallised": false, "density_g_cm3": 7.442, "optical_permittivity_zz": 4.297, "gap_ev": {"r2scan": 3.902, "hse06": 4.966, "dielectric_dependent_pbe0": 5.569, "dielectric_dependent_pbe0_with_vibrations": 5.525}, "cations": {"Hf": {"anions_around": 6.4, "median_bond_angstrom": 2.098}, "Zr": {"anions_around": 6.385, "median_bond_angstrom": 2.104}}, "largest_force_left_ev_angstrom": 0.021, "structure_from_learned_potential": {"lattice_angstrom": [[10.926, 0.0, 0.0], [0.0, 10.926, 0.0], [0.0, 0.0, 10.926]], "sites_fractional": [["O", 0.3299, 0.7829, 0.1634], ["Hf", 0.1146, 0.1332, 0.2514], ["Hf", 0.6315, 0.548, 0.0041], ["O", 0.2917, 0.1507, 0.3113], ["O", 0.7819, 0.8701, 0.725], ["O", 0.4341, 0.2534, 0.5113], ["O", 0.1403, 0.1821, 0.0698], ["Hf", 0.3717, 0.0691, 0.5746], ["O", 0.5888, 0.8236, 0.8897], ["O", 0.2513, 0.9841, 0.4564], ["Zr", 0.8597, 0.8133, 0.5521], ["O", 0.6515, 0.2478, 0.1509], ["O", 0.8878, 0.2167, 0.9988], ["O", 0.9938, 0.4887, 0.146], ["O", 0.0956, 0.6313, 0.8961], ["Hf", 0.5878, 0.8921, 0.0697], ["O", 0.1811, 0.3965, 0.957], ["O", 0.014, 0.295, 0.7817], ["Hf", 0.8167, 0.3082, 0.845], ["O", 0.5294, 0.7498, 0.6614], ["O", 0.1086, 0.5803, 0.376], ["Hf", 0.5766, 0.3268, 0.6125], ["O", 0.6381, 0.7773, 0.4255], ["O", 0.4962, 0.9727, 0.2078], ["Zr", 0.9483, 0.6218, 0.021], ["O", 0.6819, 0.3685, 0.9492], ["O", 0.0305, 0.8396, 0.5996], ["O", 0.7844, 0.6458, 0.9265], ["Zr", 0.6231, 0.397, 0.2819], ["O", 0.1594, 0.3563, 0.4544], ["Hf", 0.4904, 0.6581, 0.4941], ["Zr", 0.4244, 0.4958, 0.7911], ["O", 0.6026, 0.7031, 0.1123], ["O", 0.1825, 0.3499, 0.224], ["O", 0.4937, 0.5022, 0.6081], ["O", 0.9216, 0.3293, 0.4714], ["O", 0.21, 0.9895, 0.1672], ["Hf", 0.3394, 0.9355, 0.2944], ["O", 0.2764, 0.6745, 0.5825], ["O", 0.8822, 0.791, 0.3724], ["O", 0.5123, 0.0129, 0.6983], ["Zr", 0.4228, 0.8565, 0.8012], ["Hf", 0.263, 0.6551, 0.2896], ["O", 0.7655, 0.9715, 0.5144], ["O", 0.3619, 0.6732, 0.8579], ["Zr", 0.8662, 0.1499, 0.479], ["Hf", 0.995, 0.837, 0.2323], ["O", 0.3897, 0.2238, 0.0229], ["Zr", 0.1898, 0.5171, 0.5433], ["Zr", 0.2753, 0.0609, 0.999], ["O", 0.7537, 0.3879, 0.6888], ["Hf", 0.8338, 0.4775, 0.5448], ["O", 0.5791, 0.5737, 0.348], ["O", 0.6769, 0.1738, 0.5757], ["Zr", 0.0118, 0.4281, 0.3257], ["O", 0.7862, 0.6492, 0.6136], ["O", 0.2846, 0.8795, 0.9331], ["O", 0.4909, 0.3211, 0.7763], ["O", 0.3778, 0.7705, 0.3939], ["O", 0.9335, 0.4481, 0.924], ["Zr", 0.6397, 0.9605, 0.3669], ["Hf", 0.3216, 0.3172, 0.3759], ["O", 0.7105, 0.8789, 0.2163], ["Zr", 0.687, 0.7141, 0.7695], ["O", 0.0822, 0.7511, 0.0917], ["Hf", 0.2467, 0.7143, 0.0039], ["O", 0.0161, 0.5149, 0.6305], ["Hf", 0.1969, 0.8311, 0.5355], ["Hf", 0.0281, 0.3265, 0.0538], ["O", 0.1606, 0.0709, 0.8601], ["Hf", 0.7214, 0.686, 0.2721], ["Hf", 0.8138, 0.1278, 0.1507], ["Hf", 0.3186, 0.3869, 0.0861], ["O", 0.7534, 0.1145, 0.3274], ["O", 0.8698, 0.7161, 0.157], ["O", 0.4553, 0.4728, 0.99], ["O", 0.4676, 0.0182, 0.9557], ["Hf", 0.0872, 0.4691, 0.8049], ["O", 0.9587, 0.2585, 0.2236], ["O", 0.6983, 0.1623, 0.8325], ["Zr", 0.5745, 0.1963, 0.9827], ["O", 0.6778, 0.3865, 0.4581], ["O", 0.8565, 0.539, 0.3712], ["O", 0.7157, 0.5033, 0.1671], ["O", 0.4773, 0.0029, 0.435], ["Hf", 0.0805, 0.1384, 0.7196], ["O", 0.5929, 0.5648, 0.8217], ["O", 0.2232, 0.1659, 0.6219], ["O", 0.6933, 0.0438, 0.039], ["O", 0.442, 0.37, 0.2405], ["O", 0.3397, 0.5236, 0.4077], ["O", 0.959, 0.0091, 0.1805], ["O", 0.0175, 0.0894, 0.4066], ["Zr", 0.6967, 0.0371, 0.696], ["O", 0.2999, 0.9145, 0.6693], ["O", 0.2674, 0.5655, 0.1273], ["O", 0.9051, 0.1052, 0.6606], ["O", 0.2481, 0.4584, 0.7151], ["O", 0.1507, 0.8092, 0.3392]]}, "structure_after_r2scan": {"lattice_angstrom": [[10.618, 0.362, -0.403], [0.362, 11.215, -0.03], [-0.403, -0.03, 10.916]], "sites_fractional": [["O", 0.3268, 0.7595, 0.1706], ["Hf", 0.1361, 0.0869, 0.2788], ["Hf", 0.6252, 0.557, 0.0001], ["O", 0.2637, 0.1851, 0.374], ["O", 0.7896, 0.8549, 0.725], ["O", 0.4442, 0.2559, 0.5217], ["O", 0.1776, 0.1808, 0.1162], ["Hf", 0.3714, 0.0877, 0.5341], ["O", 0.5726, 0.8366, 0.8585], ["O", 0.2708, 0.9736, 0.4131], ["Zr", 0.8647, 0.7949, 0.5594], ["O", 0.6674, 0.2548, 0.1522], ["O", 0.9047, 0.2145, 0.0083], ["O", 0.9793, 0.4717, 0.1576], ["O", 0.0825, 0.6239, 0.9035], ["Hf", 0.6035, 0.9203, 0.0285], ["O", 0.1836, 0.3791, 0.9674], ["O", 0.0113, 0.2942, 0.7753], ["Hf", 0.8268, 0.3129, 0.8558], ["O", 0.524, 0.7447, 0.6402], ["O", 0.078, 0.5877, 0.3759], ["Hf", 0.5927, 0.3046, 0.6353], ["O", 0.5787, 0.8131, 0.3231], ["O", 0.4836, 0.9713, 0.146], ["Zr", 0.9475, 0.6076, 0.0326], ["O", 0.6914, 0.3851, 0.951], ["O", 0.0485, 0.7629, 0.5742], ["O", 0.7813, 0.6389, 0.9214], ["Zr", 0.6365, 0.384, 0.2887], ["O", 0.1577, 0.3935, 0.482], ["Hf", 0.4662, 0.6278, 0.5057], ["Zr", 0.4137, 0.487, 0.7942], ["O", 0.608, 0.7247, 0.0913], ["O", 0.1967, 0.3826, 0.2377], ["O", 0.4842, 0.4819, 0.6193], ["O", 0.9261, 0.3168, 0.4885], ["O", 0.2496, 0.9808, 0.1772], ["Hf", 0.3923, 0.8952, 0.2847], ["O", 0.2836, 0.6873, 0.6061], ["O", 0.8283, 0.7927, 0.3718], ["O", 0.5293, 0.0406, 0.6514], ["Zr", 0.3893, 0.8108, 0.777], ["Hf", 0.2244, 0.6538, 0.2804], ["O", 0.7712, 0.9607, 0.5195], ["O", 0.3297, 0.6615, 0.858], ["Zr", 0.8888, 0.1411, 0.4891], ["Hf", 0.9506, 0.8373, 0.227], ["O", 0.4043, 0.2352, 0.0446], ["Zr", 0.1508, 0.5631, 0.5577], ["Zr", 0.3129, 0.0655, 0.0246], ["O", 0.7499, 0.4026, 0.7014], ["Hf", 0.8196, 0.4664, 0.5479], ["O", 0.5853, 0.5837, 0.3793], ["O", 0.7148, 0.1727, 0.5726], ["Zr", 0.0109, 0.4143, 0.3403], ["O", 0.7704, 0.649, 0.5999], ["O", 0.3079, 0.8741, 0.9359], ["O", 0.4879, 0.3152, 0.7969], ["O", 0.3463, 0.7574, 0.4046], ["O", 0.9392, 0.4421, 0.9331], ["Zr", 0.6709, 0.9672, 0.3524], ["Hf", 0.3179, 0.3479, 0.3974], ["O", 0.7516, 0.934, 0.1796], ["Zr", 0.6841, 0.7117, 0.7622], ["O", 0.0637, 0.7517, 0.0995], ["Hf", 0.2328, 0.7247, 0.0039], ["O", 0.9934, 0.5188, 0.643], ["Hf", 0.2026, 0.8407, 0.511], ["Hf", 0.0471, 0.3123, 0.079], ["O", 0.1805, 0.085, 0.8877], ["Hf", 0.6953, 0.6764, 0.2652], ["Hf", 0.8206, 0.1209, 0.147], ["Hf", 0.3272, 0.3971, 0.1011], ["O", 0.7749, 0.1185, 0.3299], ["O", 0.8526, 0.6963, 0.1635], ["O", 0.4534, 0.4747, 0.994], ["O", 0.4833, 0.0551, 0.9298], ["Hf", 0.082, 0.4608, 0.8157], ["O", 0.9862, 0.2442, 0.248], ["O", 0.6974, 0.1899, 0.7997], ["Zr", 0.5692, 0.2169, 0.9609], ["O", 0.6654, 0.3753, 0.4735], ["O", 0.8378, 0.5093, 0.3694], ["O", 0.6776, 0.5107, 0.175], ["O", 0.4991, 0.0254, 0.3915], ["Hf", 0.1026, 0.1398, 0.7341], ["O", 0.5633, 0.5915, 0.8227], ["O", 0.2327, 0.1636, 0.6262], ["O", 0.7077, 0.0684, 0.0011], ["O", 0.4501, 0.3763, 0.2646], ["O", 0.3194, 0.5397, 0.4128], ["O", 0.9801, 0.0058, 0.1766], ["O", 0.0305, 0.0391, 0.427], ["Zr", 0.7093, 0.0347, 0.6913], ["O", 0.2933, 0.925, 0.6525], ["O", 0.248, 0.5698, 0.1152], ["O", 0.9408, 0.0736, 0.6674], ["O", 0.2349, 0.4722, 0.7188], ["O", 0.1115, 0.8071, 0.3336]]}, "run_times": ["r²SCAN and HSE06 on the channel's crystal in our DFT code (8 atoms): 8 s on 16 vCPUs (Intel Xeon).", "melt, quench and vibrations of the glass with PET-MAD, 6 runs (99 atoms): 1,323 to 3,395 s each on 4 vCPUs (AMD EPYC, Intel Xeon).", "r²SCAN relaxation of the glass in our DFT code, 6 runs (99 atoms): 97 to 280 s each on 16 vCPUs (AMD EPYC, Intel Xeon).", "levels of the glass in our DFT code, once with HSE06 and twice with dielectric-dependent PBE0, 6 runs (99 atoms): 339 to 911 s each on 16 vCPUs (AMD EPYC, Intel Xeon).", "melt and quench of the insulator on the channel with PET-MAD, 10 runs (270 atoms): 706 to 2,338 s each on 16 vCPUs (AMD EPYC, Intel Xeon).", "r²SCAN relaxation of the stack in our DFT code, 10 runs (366 atoms): 215 to 580 s each on 16 vCPUs (AMD EPYC, Intel Xeon)."]}